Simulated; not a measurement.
{"formula": "GeB3", "space_group": "Imma", "property": "spin–orbit splittings at the band edges", "method": {"name": "r²SCAN with spin–orbit coupling", "program": "dft", "known_error": "In our tests on 11 semiconductors with no atom heavier than tellurium, r²SCAN's split-off energies were typically 5% under the measured ones (in Carrier and Wei, arXiv:cond-mat/0403409), while its gaps are usually too narrow, and its spin splittings have had only one test against measurement (Sakano et al., arXiv:1205.3005)."}, "notes": ["The bands, and so the gap, were made self-consistent with spin–orbit coupling, with no atom moved.", "The crystal has an inversion, which with time reversal keeps every level twofold, so no band's spins are split.", "Coordinates of k are in the reciprocal axes of the conventional cell.", "The remaining notes are on the crystal's structure and ground state.", "The gap in r²SCAN is typically 20 to 30% too narrow, by our tests."], "values": {"r²SCAN_gap_without_the_coupling_eV": 1.87, "r²SCAN_gap_with_the_coupling_eV": 1.87, "valence_top_at": "near k = (0, 0.53, 0)", "conduction_bottom_at": "near k = (0.01, 0.41, 0)", "valence_spin_splitting_meV": 0, "valence_spin_splitting_coefficient_α_eV_Å": 0, "conduction_spin_splitting_meV": 0, "conduction_spin_splitting_coefficient_α_eV_Å": 0}, "structure": {"cell": {"a": 8.471, "b": 12.801, "c": 6.273}, "sites": [["Ge", "8h", 0, 0.1521, 0.0037], ["Ge", "8i", 0.2262, 0.25, 0.5595], ["B", "8h", 0, 0.0673, 0.7254], ["B", "8h", 0, 0.072, 0.2803], ["B", "16j", 0.1086, 0.1099, 0.5031], ["B", "16j", 0.1749, 0.0015, 0.3449]], "relaxed_in": "r²SCAN", "starting_structure": "a guess, made by putting other elements into another crystal's structure, and relaxing or resizing it with learned potentials"}, "ground_state": {"method": "r²SCAN", "program": "dft", "energy_above_hull_meV_per_atom": 0, "magnetic_order": "none"}, "notes_on_the_results": {"notes": ["Without the coupling, neither edge is a threefold level that lies clear of the other bands, so no split-off energy is given."]}, "run_times": {"this_property": ["r²SCAN+SOC single point with band energies (32 atoms, 32 k-points, with a search for the band edges): 7.9 min on 16 vCPUs (Intel Xeon)."]}}